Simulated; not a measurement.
{"formula": "BaPt3P2", "space_group": "C2/m", "property": "Bader charges", "method": {"name": "r²SCAN, with Bader's analysis of the density", "program": "our DFT code", "known_error": "In our tests on over 100 crystals, our DFT code's and VASP's mean charges of an element differed by 0.01 e in the median, and by about 0.3 e at most, in perchlorates, where our DFT code's match a calculation with all the electrons."}, "notes": ["Sites are numbered by element in the order of the structure's list, and are given only where an element's atoms differ by 0.05 e or more.", "A Bader charge is not an oxidation state: in a salt it's usually smaller, and in an alloy it also counts how the atoms share the space.", "Our own script averages the atoms' charges, and gives any maximum of the density on a bond between two like atoms of a non-metal or metalloid to those atoms.", "The values leave out spin–orbit coupling.", "The remaining notes are on the crystal's structure and ground state.", "The ground state's two gaps alone don't show whether spin–orbit coupling has inverted the bands."], "caution": "The crystal's structure or ground state is in some doubt; see the notes after the results.", "structure": {"cell": {"a": 12.245, "b": 4.625, "c": 4.607, "beta": 111.21}, "sites": [["Ba", "2a", 0, 0, 0], ["Pt", "2d", 0, 0.5, 0.5], ["Pt", "4i", 0.2435, 0, 0.6759], ["P", "4i", 0.2997, 0, 0.2249]], "relaxed_in": "r²SCAN", "starting_structure": "a calculated one from the Alexandria database"}, "values": {"mean_charges_e": {"Ba": 1.41, "Pt": -0.49, "P": 0.02}, "charges_of_unlike_sites_e": {"Pt1": -0.68, "Pt2": -0.39}, "mean_basin_volumes_Å3": {"Ba": 24.5, "Pt": 22.7, "P": 14.5}}, "ground_state": {"method": "r²SCAN", "program": "our DFT code", "energy_above_hull_meV_per_atom": 0, "magnetic_order": "none"}, "notes_on_the_results": {"notes": ["The remaining notes are on the crystal's structure and ground state.", "In r²SCAN, a gap as narrow as this crystal's is often half the real one, or less."]}, "run_times": {"this_property": ["Our DFT code, r²SCAN single point with Bader charges (6 atoms, 768 k-points): 35 s on 4 vCPUs (AMD EPYC)."]}}